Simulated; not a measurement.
{"material": "amorphous Ge₃₉Sn₈Te₅₃", "family": "infrared chalcogenide glasses", "design": {"base": "Te", "second": "Ge", "second_percent": 39, "third": "Sn", "third_percent": 8, "fourth": null, "fourth_percent": 0}, "nominal_atomic_percent": {"Ge": 39.0, "Sn": 8.0, "Te": 53.0}, "method": "One cell of this glass, which learned potentials quenched from the melt and DFT then relaxed. One cell's values scatter about the glass's. The melts were cooled under a load, which was chosen to bring six trial glasses near their measured densities. So fast a quench leaves more disorder than a real glass has, and the composition may really crystallise or unmix. VASP then calculated the cells in r²SCAN+rVV10 at one k-point, without spin. A learned potential proposes how the ions follow a strain or a field, and directions in which it slides are pinned. That can leave one cell's modulus a fifth too high. The moduli are Voigt's averages, an upper bound. Neighbours are counted within 0.4 Å of the sum of their covalent radii but not across four-membered rings, and their means are over the atoms. The mean bond length averages each kind of bond's median. The formation energy is from the elements' crystals and molecules, with no correction. The electrons' responses are plain r²SCAN's. The spectrum is of independent electrons on a finer mesh, with the empty bands raised by HSE06's shift. Tauc's line is fitted where α is 100,000 to 400,000 per cm. The index is at 1550 nm, from that spectrum alone. The index leaves out the defects' absorption, below the Tauc gap or under 0.25 eV in r²SCAN. A nearly gapless cell's index can be a fifth from the others'.", "check_against_measurements": {"summary": "Against measurements on chalcogenide films and glasses, this method's mean error, and its root-mean-square error in a change, were: density 3% low and 4% (32 cases, and 1 with no value); Young's modulus 14% low and 20% (32 cases); index 7% high and 11% (18 cases); dielectric constant κ 4% high and 24% (8 cases, and 2 with no value); Tauc gap 22% low and 29% (27 cases). Over amorphous materials of all sorts, they were 1% high and 2% for 50 bond lengths, and 1% high and 13% for 53 coordination numbers. Between like materials the Tauc gap did no better than predicting no change. There were too few cases to judge dielectric constant κ. No formation energy or thermal conductivity was compared.", "properties": {"density": {"bar": "met", "least_change_taken_as_resolved": "10%"}, "Young's modulus": {"bar": "missed, with an error in a change of 20%, against a bar of 13% and 44% for predicting no change", "least_change_taken_as_resolved": "22%"}, "refractive index": {"bar": "missed, with an error in a change of 11%, against a bar of 3.5% and 22% for predicting no change", "least_change_taken_as_resolved": "13%"}, "mean bond length": {"bar": "missed, with an error in a change of 2.7% among films, against a bar of 2% and 22% for predicting no change", "least_change_taken_as_resolved": "4%"}, "mean coordination number": {"bar": "missed, with an error in a change of 13% (15% among films), against a bar of 10% and 69% for predicting no change", "least_change_taken_as_resolved": "17%"}}, "failed": {"Tauc gap, between like materials": "an error in a change of 29%, against a bar of 9% and 24% for predicting no change"}}, "atoms_in_the_cell": {"Ge": 39, "Sn": 8, "Te": 53}, "density_g_per_cm3": 5.557, "youngs_modulus_gpa": 27.254, "mean_coordination": 2.88, "mean_bond_length_angstrom": 2.718, "formation_energy_ev_per_atom": 0.021, "bulk_modulus_gpa": 20.465, "shear_modulus_gpa": 10.662, "failures": [], "structure_from_the_learned_potential": {"cubic_cell_side_angstrom": 14.631, "positions_angstrom": {"Ge": [[4.564, 3.463, 7.745], [0.416, 10.976, 10.189], [2.075, 12.782, 7.183], [11.01, 7.698, 12.083], [3.895, 0.216, 4.376], [7.428, 8.291, 10.752], [10.794, 0.735, 1.888], [3.518, 10.859, 3.601], [6.41, 2.778, 6.283], [8.376, 11.923, 9.447], [8.061, 14.562, 12.462], [13.777, 2.855, 6.22], [0.821, 6.743, 8.19], [3.89, 10.378, 1.198], [3.448, 3.754, 3.751], [4.779, 12.633, 4.738], [10.451, 11.168, 14.046], [14.043, 11.795, 12.463], [0.561, 7.636, 12.679], [14.357, 6.843, 5.271], [1.626, 2.378, 2.773], [12.848, 8.257, 2.528], [14.066, 1.975, 3.9], [14.002, 10.215, 1.27], [6.496, 11.151, 13.427], [5.543, 3.33, 11.652], [13.124, 3.598, 12.893], [2.902, 6.217, 9.742], [6.391, 0.696, 9.33], [6.83, 9.907, 3.355], [5.296, 2.229, 4.191], [12.09, 12.685, 8.177], [14.046, 1.851, 14.421], [10.389, 7.554, 2.06], [0.542, 3.755, 11.487], [7.257, 2.474, 0.219], [9.34, 4.349, 12.593], [2.292, 7.357, 3.114], [3.912, 8.361, 10.454]], "Sn": [[7.033, 6.273, 3.904], [13.791, 0.591, 9.987], [8.221, 10.742, 6.956], [10.808, 0.036, 4.815], [12.808, 13.866, 0.75], [14.591, 10.993, 6.588], [10.133, 3.533, 4.594], [12.18, 4.642, 9.116]], "Te": [[7.099, 12.486, 3.651], [5.667, 0.963, 13.475], [13.092, 9.479, 13.385], [6.252, 13.015, 10.665], [12.374, 5.108, 5.904], [5.52, 7.717, 12.479], [7.413, 0.479, 6.91], [5.855, 9.228, 8.859], [1.008, 10.498, 3.902], [2.098, 0.651, 6.187], [11.6, 2.466, 11.146], [5.374, 5.385, 9.258], [12.516, 8.811, 5.072], [7.419, 1.795, 2.761], [9.709, 1.803, 14.178], [11.941, 13.383, 12.596], [2.836, 4.673, 6.13], [7.878, 2.526, 10.415], [2.096, 8.574, 0.684], [4.663, 12.167, 7.248], [12.291, 2.949, 2.199], [11.648, 1.59, 7.166], [9.02, 8.69, 4.142], [9.073, 6.206, 10.485], [1.892, 9.175, 7.814], [1.314, 3.564, 0.532], [2.601, 5.224, 12.188], [0.692, 12.671, 0.033], [12.175, 10.116, 9.051], [2.832, 0.208, 2.034], [8.018, 4.831, 6.407], [11.519, 11.45, 1.933], [10.042, 13.874, 9.559], [10.696, 12.021, 5.968], [2.175, 9.782, 11.882], [3.918, 1.576, 9.444], [8.242, 12.768, 0.025], [6.873, 4.862, 13.848], [1.039, 1.253, 12.239], [9.051, 10.259, 11.442], [11.651, 5.582, 13.837], [4.085, 5.529, 2.036], [4.823, 8.894, 4.712], [14.429, 6.079, 2.593], [1.841, 13.202, 9.77], [13.749, 6.955, 10.369], [9.216, 5.173, 2.244], [0.28, 3.271, 8.87], [4.186, 12.391, 14.297], [13.559, 14.058, 3.933], [10.007, 8.705, 7.942], [9.377, 8.398, 14.386], [6.223, 9.176, 0.904]]}}, "structure_relaxed_by_dft": {"cubic_cell_side_angstrom": 14.661, "positions_angstrom": {"Ge": [[4.525, 3.472, 7.745], [0.339, 10.877, 10.095], [1.945, 12.688, 7.042], [11.095, 7.796, 12.232], [3.827, 0.194, 4.35], [7.627, 8.298, 10.816], [10.719, 0.64, 1.794], [3.593, 10.843, 3.721], [6.371, 2.783, 6.289], [8.393, 11.969, 9.55], [8.084, 14.553, 12.494], [13.756, 2.779, 6.238], [0.821, 6.637, 8.19], [3.953, 10.4, 1.33], [3.44, 3.82, 3.76], [4.81, 12.674, 4.801], [10.588, 11.124, 14.187], [14.01, 11.729, 12.366], [0.647, 7.623, 12.729], [14.367, 6.664, 5.373], [1.596, 2.489, 2.754], [12.966, 8.312, 2.634], [14.038, 2.088, 3.858], [14.288, 10.235, 1.393], [6.539, 11.154, 13.623], [5.432, 3.307, 11.665], [13.156, 3.601, 12.915], [2.939, 6.273, 9.743], [6.335, 0.676, 9.344], [6.887, 9.91, 3.468], [5.247, 2.216, 4.197], [12.069, 12.69, 8.297], [14.053, 1.854, 14.489], [10.507, 7.517, 2.162], [0.579, 3.774, 11.519], [7.259, 2.512, 0.162], [9.492, 4.396, 12.643], [2.232, 7.401, 3.127], [4.017, 8.44, 10.345]], "Sn": [[7.05, 6.281, 3.899], [13.795, 0.526, 10.121], [8.101, 11.05, 6.965], [11.006, 14.458, 4.615], [12.896, 13.877, 0.727], [14.353, 10.773, 6.564], [10.068, 3.47, 4.543], [12.269, 4.821, 9.21]], "Te": [[7.132, 12.516, 3.636], [5.705, 0.908, 13.493], [13.103, 9.486, 13.497], [6.226, 13.04, 10.723], [12.276, 4.999, 5.913], [5.532, 7.774, 12.422], [7.391, 0.49, 6.937], [6.173, 9.101, 8.79], [1.057, 11.064, 3.843], [1.961, 0.604, 6.119], [11.533, 2.593, 11.107], [5.397, 5.289, 9.362], [12.561, 8.68, 5.256], [7.391, 1.906, 2.741], [9.728, 1.839, 14.161], [11.986, 13.424, 12.523], [2.863, 4.774, 6.146], [7.762, 2.576, 10.379], [2.082, 8.659, 0.706], [4.603, 12.271, 7.335], [12.157, 2.898, 2.165], [11.585, 1.405, 6.934], [9.074, 8.647, 4.224], [9.224, 6.143, 10.45], [1.855, 9.052, 7.564], [1.267, 3.662, 0.49], [2.59, 5.39, 12.24], [0.692, 12.614, 14.516], [12.008, 10.019, 8.979], [2.774, 0.294, 1.974], [7.992, 4.835, 6.395], [11.629, 11.531, 2.028], [10.009, 13.97, 9.612], [10.821, 11.974, 6.011], [2.219, 9.812, 11.795], [3.828, 1.489, 9.329], [8.395, 12.839, 0.031], [6.841, 4.864, 13.701], [1.028, 1.228, 12.317], [9.168, 10.322, 11.537], [11.792, 5.637, 13.903], [4.075, 5.645, 2.076], [4.916, 8.904, 4.897], [14.488, 6.021, 2.671], [1.627, 13.22, 9.68], [13.837, 7.078, 10.407], [9.231, 5.185, 2.212], [0.289, 3.277, 8.927], [4.344, 12.482, 14.579], [13.767, 14.151, 3.714], [9.666, 8.762, 7.919], [9.479, 8.458, 14.556], [6.252, 9.137, 1.03]]}}, "run_times": ["melt and quench on a learned NEP in LAMMPS, and an anneal on PET-MAD-S 1.6, 6 runs (100 atoms): 862 to 1,307 s each on 4 vCPUs (AMD EPYC, Intel Xeon).", "r²SCAN+rVV10 relaxation in VASP, 6 runs (100 atoms): 350 to 1,597 s each on 16 vCPUs (AMD EPYC, Intel Xeon).", "a step, with no result, 4 runs: 56 to 72 s each on 16 vCPUs (Intel Xeon).", "r²SCAN+rVV10 elastic constants in VASP, 6 runs (100 atoms): 606 to 1,033 s each on 16 vCPUs (AMD EPYC, Intel Xeon).", "HSE06 levels in VASP, 4 runs (100 atoms): 178 to 338 s each on 16 vCPUs (AMD EPYC, Intel Xeon).", "r²SCAN optical spectrum in VASP, 4 runs (100 atoms): 369 to 575 s each on 16 vCPUs (AMD EPYC, Intel Xeon)."]}